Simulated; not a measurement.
{"formula": "Lu2ZrO5", "space_group": "Cmcm", "property": "point defect", "of": {"defect": "Zr on Lu's site"}, "method": {"name": "HSE06 supercell at one k-point, with the atoms held where r²SCAN left them after a search in PBEsol, and corrected for its size", "program": "VASP 6.6.1, with our DFT code for the band gap and the permittivities, and pydefect 0.10.1 for the correction"}, "notes": ["Charges from +1 to −3 were calculated, in a supercell of 80 atoms whose images lie 10.8 Å apart. There, at one mean-value k-point, away from Γ, VASP relaxed 23 defect structures with PBEsol, and then, with r²SCAN, the best at each charge that the defect held. A relaxation stops, often at its first step in the second functional, once it is predicted to gain under 4 meV more in the first or 8 meV in the second, and that gain is counted. One that runs out of steps may have up to 50 meV left. The size correction (after Kumagai and Oba) uses a static permittivity of 9.3 to 15.4 by axis.", "Each charge's spin was chosen at a k-point that splits degenerate levels, and in PBEsol unless another came close there, so a higher one may be the true one. Only the nearest neighbours are listed, so longer bonds may be left out.", "The remaining notes are on the crystal's structure and ground state.", "The gap in r²SCAN is typically 20 to 30% too narrow, by our tests."], "caution": "Some of these results are doubtful; see the notes after them.", "values": {"host_band_gap_eV": 5.8, "stable_charges": null, "transition_levels": [{"charges": "+1/0", "above_valence_band_eV": null, "below_conduction_band_eV": null}, {"charges": "0/-1", "above_valence_band_eV": null, "below_conduction_band_eV": null}, {"charges": "-1/-2", "above_valence_band_eV": null, "below_conduction_band_eV": null}]}, "structure": {"cell": {"a": 4.059, "b": 10.937, "c": 10.772}, "sites": [["Lu", "8f", 0, 0.1397, 0.0641], ["Zr", "4c", 0, 0.8201, 0.25], ["O", "4c", 0, 0.2556, 0.25], ["O", "8f", 0, 0.0481, 0.6182], ["O", "8f", 0, 0.2948, 0.5828]], "relaxed_in": "r²SCAN", "starting_structure": "a calculated one, made by putting other elements into a structure from the Materials Project or the Crystallography Open Database and relaxing it with the learned potential PET-OMat"}, "ground_state": {"method": "r²SCAN", "program": "our DFT code", "energy_above_hull_meV_per_atom": 37, "magnetic_order": "none"}, "notes_on_the_results": {"notes": ["VASP then ran HSE06 on six of the defect's structures and on the perfect cell, with the atoms held. Those are the states that were stable in r²SCAN or might become so, with any other spin that lay lowest in PBEsol but that neither of the two could hold, and the hybrid hasn't tested any other charge. The valence-band top is the perfect cell's highest level, moved by r²SCAN's step from its k-point to the true top, and the gap of 5.8 eV is HSE06's by our DFT code.", "The study in r²SCAN has these doubts. At a charge of −2, but for the move of the conduction-band bottom to HSE06's, electrons are bound hardly more deeply than in the perfect crystal, if at all, and may lie on the host. So that charge isn't counted. By this method an electron also traps itself in the perfect crystal, by 0.21 eV, so no more than the rest of its depth binds it to the defect. Whether a charge more negative than 0 is stable isn't known, since that turns on an energy that this method can't give. The hybrid ran only on its structures, so a level beside a charge of −2 isn't settled here either.", "As the Fermi level rises through the gap, the defect's charge seems to go from +1 to 0, then −1, then −2. (+1/0) isn't settled: at a charge of 0, the study in r²SCAN, with self-interaction taken out, traps its electron, and the hybrid binds it less than that study does, and by under 0.6 eV if at all, on a structure from that study. Whatever that state's energy, the charges +1 and −1 cross 5.62 eV above the valence-band top and 0.18 eV below the conduction-band bottom, so the donor level is at least that deep. (0/−1) isn't settled: at a charge of 0, the study in r²SCAN, with self-interaction taken out, traps its electron, and the hybrid binds it less than that study does, and by under 0.6 eV if at all, on a structure from that study. The charge of −1 may not be stable at all, since the state at a charge of 0 may lie lower. (−1/−2) isn't settled, and came out 5.70 eV above the valence-band top and 0.09 eV below the conduction-band bottom.", "Counting from the valence-band top, the study from r²SCAN's energies, in the same gap, has (+1/0) at 5.00 eV; (0/−2) unsettled at 5.76 eV. That study's energy at a charge of 0 isn't plain r²SCAN's, whose self-interaction tends to spread a carrier. The trapped electron's energy is taken from its orbital, as calculated in the same structure without that carrier. Not all of that study's levels are settled.", "At a charge of +1, it has 6 O at 2.04 to 2.29 Å, where Lu had 6 O at 2.13 to 2.37 Å. At a charge of −1, with two unpaired electrons and 59% of the atoms' spin on one Zr, it has 5 O at 2.08 to 2.38 Å, where Lu had 6 O at 2.13 to 2.37 Å (of which 1 O is now 2.61 Å away), and lies 0.3 Å off the site. At a charge of −2, with one unpaired electron and 70% of the atoms' spin on two Zr, it has 6 O at 2.08 to 2.46 Å, where Lu had 6 O at 2.13 to 2.37 Å.", "With self-interaction taken out, the study in r²SCAN traps an electron 0.80 eV from the conduction-band bottom, at a charge of 0. Methods can differ by half an eV or more on such a carrier, even on one structure.", "Where Zr has a partly filled d or f shell, its levels are less sure, since its structures and spins come from semilocal functionals, and a hybrid too can misplace such a shell. That near the conduction-band bottom, and at so high a charge, (−1/−2) may not lie in the gap at all, given the error of the correction for the cell's size.", "These further numbers aren't settled. A state at a charge of 0 isn't counted, since a carrier is bound less than in r²SCAN with its self-interaction taken out. If it is counted, then by HSE06's own states, at +1, 0, −1, −2 and −3, (+1/0) lies 0.24 eV below the conduction-band bottom, and (0/−1) lies 0.11 eV below the conduction-band bottom.", "HSE06 often makes so wide a gap too narrow, by a few tenths of an eV or, in the widest, by over 2 eV, so levels may lie further from one edge or both than is given, and one just inside the true gap may be missed."], "on_the_method": {"known_error": "This sort of defect wasn't checked systematically, but donors' levels deeper than 0.1 eV were 0.3 eV from measured ones on average, and anion vacancies' 0.5 eV."}}, "run_times": {"this_property": ["Our DFT code, r²SCAN single point (16 atoms, 48 k-points): 6 s on 4 vCPUs (AMD EPYC 9R45).", "Our DFT code, HSE06 single point with band energies (16 atoms, 24 k-points, bands at 3 k-points): 78 s on 16 vCPUs (AMD EPYC).", "Our DFT code, r²SCAN single point with band energies (16 atoms, 96 k-points, bands at 4 k-points): 17 s on 4 vCPUs (AMD EPYC).", "Our DFT code, r²SCAN DFPT Γ-point phonons, permittivity and Born charges with their ground state (16 atoms, 48 k-points, further k-points of its own for the field's response): 3.4 min on 4 vCPUs (Intel Xeon Platinum 8488C).", "pydefect, finite-size charge corrections, 38 runs: 2 to 4 s each on 4 vCPUs, summing to 1.8 min.", "Its runs, timed or not, include those on the perfect crystal, and the semilocal search for the defect's structures."]}}